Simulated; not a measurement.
{"formula": "CsTlUCl6", "space_group": "P-31c", "property": "band gap", "method": {"name": "HSE06, without phonons or spin–orbit coupling", "program": "dft", "known_error": "We have no test on such magnets, and in our tests on four magnetic dioxides of actinides HSE06 missed the measured gap by 0.3 eV on average."}, "notes": ["The least direct gap is taken within one spin.", "Spin–orbit coupling, which is left out, may narrow this gap.", "In our tests on 202 insulators with thallium, it took 0.15 eV off the gap in the median, and up to 1.0.", "The remaining notes are on the crystal's structure and ground state.", "The ground state's moments on uranium are the spins alone, without the orbital moments that spin–orbit coupling brings. The real moments on uranium, and their order, may be quite different, or they may vanish.", "r²SCAN+U can choose the wrong magnetic order, or give one to a crystal that really has none."], "caution": "The crystal's structure or ground state is in some doubt; see the notes after the results.", "structure": {"cell": {"a": 8.242, "c": 11.183}, "sites": [["Cs", "2c", "1/3", "2/3", 0.25], ["Tl", "2b", 0, 0, 0], ["U", "2d", "2/3", "1/3", 0.25], ["Cl", "12i", 0.0799, 0.3965, 0.6145]], "relaxed_in": "r²SCAN+U (U = 1 eV on uranium)", "starting_structure": "a calculated one from the Alexandria database"}, "values": {"band_gap_eV": 3.18, "gap_type": "indirect", "valence_top_at": "Γ", "conduction_bottom_at": "M", "least_direct_gap_eV": 3.23, "least_direct_gap_at": "M", "band_gap_with_spin_orbit_eV": null, "sizes_of_the_largest_moments_within_atomic_spheres_μB": {"U": 1.88}}, "ground_state": {"method": "r²SCAN+U", "program": "dft", "energy_above_hull_meV_per_atom": 42, "band_gap_eV": 1.82, "band_gap_with_spin_orbit_eV": 1.48, "magnetic_order": "ferromagnetic", "kind_of_order_is_decided_in_this_method": false}, "notes_on_the_results": {"notes": ["Both edges belong to the majority spin.", "HSE06 with spin–orbit coupling isn't set up here for magnets. The change that the coupling makes in r²SCAN+U would leave a gap of 2.84 eV, but what it does to this partly filled shell there needn't hold in HSE06.", "The remaining notes are on the crystal's structure and ground state.", "The magnetic order is undecided, since the lowest states are too close to rank with confidence. The spins lie 7.3 Å or more apart and hardly couple, so they would be paramagnetic at all but the lowest temperatures.", "The gap depends on the order: in r²SCAN+U and on the same k-points, another state, with opposed spins and no net moment, has a gap that is 0.06 eV wider."]}, "run_times": {"this_property": ["HSE06 single point with band energies, 2 runs (18 atoms, 18 k-points, bands at 2 k-points, spin-polarised): 2.7 to 3.3 min each on 32 vCPUs (Intel Xeon).", "PBEsol+U single point, 2 runs (18 atoms, 2×2×2 k-mesh, spin-polarised): 30 to 38 s each on 4 vCPUs (Intel Xeon).", "PBEsol+U search for the lowest filling of the orbitals (18 atoms, 2×2×2 k-mesh, spin-polarised, light settings): 1.8 min on 4 vCPUs (Intel Xeon).", "Together these used 3.4 vCPU-hours."]}}